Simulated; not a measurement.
{"formula": "Rb3Sc2CrS6", "space_group": "C2/m", "property": "refractive index and optical absorption", "method": {"name": "r²SCAN by independent particles, moved to HSE06's gap, without excitons, local fields, phonons or spin–orbit coupling", "program": "dft", "known_error": "We have no test on magnets, and in our tests on 54 other crystals with direct gaps over 1.2 eV, it missed the refractive index measured below the gap by 3% on average."}, "notes": ["In a magnet one shift for all transitions is crude, and those within an ion's own shell, which colour many such crystals, are missing.", "HSE06 can open a false gap in a magnetic chalcogenide, pnictide or intermetallic compound of V, Cr, Fe, Co or Ni that is really a metal, or make a real gap far too wide: in one of our tests three times the measured one.", "The onsets share the error of HSE06's gap. In our tests on 44 magnetic insulators of 3d metals, HSE06 missed the measured gap, mostly an edge of absorption, by 0.7 eV on average, and was usually too wide.", "The remaining notes are on the crystal's structure and ground state.", "r²SCAN can choose the wrong magnetic order, or give one to a crystal that really has none."], "caution": "The crystal's structure or ground state is in some doubt; see the notes after the results.", "values": {"refractive_index_at_long_wavelengths": 2.33, "electronic_permittivity": 5.43, "refractive_index_at_589_nm": 2.51, "refractive_index_at_589_nm_by_polarisation": {"perpendicular to the ab plane": 2.34, "along b": 2.58, "along a": 2.59}, "birefringence_at_long_wavelengths": 0.16, "birefringence_at_589_nm": 0.244, "abbe_number": 7.8, "onset_of_direct_absorption_at_1_per_μm_eV": 2.82, "onset_above_band_gap_eV": 0.17, "onset_of_direct_absorption_at_10_per_μm_eV": 2.92, "direct_absorption_at_589_nm_per_μm": 0, "efficiency_of_an_ideal_solar_cell_0.5_μm_thick_by_direct_absorption_percent": 6.3}, "structure": {"cell": {"a": 6.559, "b": 11.363, "c": 7.861, "beta": 106.19}, "sites": [["Rb", "2a", 0, 0, 0], ["Rb", "4g", 0, 0.33, 0], ["Sc", "4h", 0, 0.1664, 0.5], ["Cr", "2d", 0, 0.5, 0.5], ["S", "4i", 0.2404, 0, 0.6803], ["S", "8j", 0.2196, 0.3401, 0.6788]], "relaxed_in": "r²SCAN", "starting_structure": "a calculated one from the Alexandria database"}, "ground_state": {"method": "r²SCAN", "program": "dft", "energy_above_hull_meV_per_atom": 20, "magnetic_order": "ferromagnetic", "kind_of_order_is_decided_in_this_method": false}, "notes_on_the_results": {"notes": ["Every transition is moved up by 0.68 eV, which makes the least direct gap 2.81 eV, as in HSE06. The band gap in HSE06 is 2.66 eV, and without phonons nothing is absorbed between the two.", "The transition across r²SCAN's least direct gap, at Γ, is weak: its Kane energy 2|p|²/m is 0.90 eV, as a mean over polarisations. That is summed over the 2 transitions within about 0.03 eV of the lowest. The first transition at that point whose mean Kane energy is 1 eV or more lies 0.08 eV higher.", "Some polarisation reaches 1 per μm at 2.81 eV, and at 2.90 eV all of them do, a spread of 0.08 eV. The first polarisation lies at 19° from a and the last nearly perpendicular to the ab plane, 74° apart.", "Up to 10 eV, the mean ε₂, smoothed by 0.1 eV, has peaks of 2.2 at 3.1 eV, 6.3 at 4.1 eV, 7.3 at 5.8 eV and 4.9 at 8.8 eV.", "Sunlight (AM1.5G) offers 4.4 mA/cm² above the band gap of 2.66 eV, of which a film 500 nm thick on a mirror, with no reflection at its front, absorbs 2.9 by direct transitions. With only the radiative loss of a perfect absorber with that gap, a film's efficiency would be 6.3%.", "The remaining notes are on the crystal's structure and ground state.", "The magnetic order is undecided, since the lowest states are too close to rank with confidence.", "The gap depends on the order: in r²SCAN and on the same k-points, another state, with opposed spins and no net moment, has a gap that is 0.06 eV wider.", "Without a U, the gap in r²SCAN of a compound with moments on an open d shell can be several times too narrow."]}, "run_times": {"this_property": ["HSE06 single point with band energies (12 atoms, 30 k-points, bands at 5 k-points, spin-polarised): 20 s on 16 vCPUs (AMD EPYC).", "r²SCAN single point with independent-particle optics (12 atoms, 160 k-points, 80-point k-mesh for the optics, 119 bands, k·p interpolation between the k-points, spin-polarised): 2.2 min on 16 vCPUs (Intel Xeon).", "r²SCAN single point with independent-particle optics (12 atoms, 160 k-points, 1 k-point for the optics, 36 empty bands, spin-polarised): 80 s on 16 vCPUs (Intel Xeon).", "Together these used 61 vCPU-minutes."]}}